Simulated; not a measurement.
{"defect": "a vacancy of Si", "place": "5.2 Å into the Si from interface 1, Si(001) under Si₂N₂O", "stack": "Si₂N₂O on Si(001)", "series": ["the Si vacancy in a stack of Si₂N₂O on Si(001), by its depth at interface 1, Si(001) under Si₂N₂O"], "model": "The clean cell has 244 atoms and is 11.5 × 11.5 Å in the plane. It repeats 18 Å of Si and 10 Å of amorphous Si₂N₂O, with no vacuum. In the plane the Si has r²SCAN's lattice constant (a = 5.444 Å). The film is one small, fully bonded network of about 2.9 g/cm³, which stands in for the glass. The channel's atoms with one, two and three bonds to O or N number 2, 6 and 1 at interface 1, and 2, 6 and 1 at interface 2. The cell is one of 48 networks that were annealed by switching bonds under a model of springs, with eight H atoms on chosen sorts of site. The learned potential PET-MAD relaxed the lowest, and r²SCAN chose among eight for a low energy, a clean gap, a small field in the channel and a usual density. The first choice broke bonds as it aged, and this is a later one. The cell was aged until 47 anneals and pushes with PET-MAD proposed nothing that r²SCAN put 0.01 eV lower. r²SCAN then relaxed its atoms and its period. A real interface has many local structures, and this is only one.", "method": "Plane-wave PAW DFT in our DFT code, with waves that fade out about a cutoff of 510 eV and end at 561, the one k-point (¼, ¼, ¼) and 0.01 eV of Gaussian smearing. The meta-GGA r²SCAN and the screened hybrid HSE06 each relaxed all the atoms, at a fixed lattice. The learned potential PET-MAD, which knows no charge, relaxed 64 starts near this site and proposed 28 forms. Rough neutral single points, and then the relaxed states' orbitals, suggested which charges could be stable with the Fermi level between about -0.2 and 1.4 eV on HSE06's scale below. No charge past ±4 was tried, nor past ±2 in a cell that differs from the clean one only by an O atom or an added H. r²SCAN relaxed the likeliest forms, and some that were built by rule, with the charge +4, +3, +2, +1, 0, −1, −2, −3 or −4. In each charge that it held, it also relaxed any new form among the lowest two that another learned potential found from those forms and 32 or more distortions. That search had two rounds, whose starts and forms are counted together, repeats included. The second had more and other distortions, and handed up to twice as many forms to r²SCAN. HSE06 relaxed the lowest of them and further starts, with the charge +2, +1, 0, −1, −2 or −3. Each charge's lowest state was then solved again, in every functional, with a free spin and a search for lower electronic states. A charge counts only if it stays at the defect. Its periodic images are removed by this study's own solution of Komsa and Pasquarello's model, with a Gaussian charge and a fitted dipole between layers of calculated permittivity, lined up at the far atoms. As a check, HSE06 relaxed each state again in a cell of twice the area, without that search. A layer's band edges are calculated apart, in the same functional on a k-mesh, and lined up by the potential at its inner atoms. They are the bulk material's, and lack a thin layer's confinement, though a monolayer's are those of the lone sheet. A crystal's have r²SCAN's shift from spin–orbit coupling, which nothing else has, and a glass's lie in the tails of its bands. No energy has vibrations or temperature.", "known_errors": "Against 10 measured levels of dangling bonds at Si and SiC under SiO₂, HSE06 was 0.58 eV off on average (28% of the gap). That failed our check, as it did no better between like cases than predicting no change. On Si its +1/0 levels were on average 0.31 eV too low (28%), and its 0/−1 levels 0.13 eV too high (12%). On SiC those of a C adatom over a second-layer C, which may not be the measured centre, were 2.01 eV too high (62%). Against 46 measured levels of main-group defects in bulk crystals, placed in the middle of such stacks' channels, HSE06 gave a value for 43, and was 0.13 eV off on average (7% of the gap). That missed our marks, but beat predicting no change between like cases. Against 24 measured levels of transition metals placed likewise, HSE06 was 0.18 eV off on average (13% of the gap). That passed our check. Against 9 measured levels in insulators, which are less surely assigned, HSE06 gave a value for 7, and was 0.54 eV off on average (8% of the insulator's calculated gap), mostly too low. That missed our marks, but beat predicting no change between like cases. Against 36 measured valence offsets at insulators, HSE06 was 0.73 eV off on average (36% of their size), mostly too low. That missed our marks, but beat predicting no change between like cases. HSE06's isotropic hyperfine couplings were a median of 22% from 9 measured ones. That missed our marks, but beat predicting no change between like cases. A 4×4 k-mesh moved r²SCAN's formation energies of seven defects by up to 0.03 eV (about 1%) in a stack on Si that is 12 Å wide, and a Si vacancy's by 0.18 eV (about 5%) in one of 11 Å. The search for forms had one round unless the method says two, and it can miss a lower one, above all in a glass. After one round, a harder search put some charge over 0.1 eV lower in r²SCAN in 18 of 70 random defects, by 0.55 eV on average (19% of those formation energies) and up to 1.3. After two, a third round did so in 8 of 50 others, by 0.47 eV on average (23% of those formation energies) and up to 1.0. A state with fewer than two unpaired electrons had our DFT code's light search for lower electronic states, and its standard one lowered none of 180 such states. In 139 defects, VASP's r²SCAN levels on the same structures differed by 0.02 eV on average (0.8% of the first layer's HSE06 gap).", "notes": ["In r²SCAN charge +1 lies 0.23 eV lower, by its relaxation alone, once the defect has moved to a site nearby, which isn't counted here.", "In r²SCAN charge −1 lies 0.57 eV lower, by its relaxation alone, once the defect has moved to a site nearby, which isn't counted here.", "In r²SCAN charge −2 lies 0.45 eV lower, by its relaxation alone, once the defect has moved to a site nearby, which isn't counted here.", "In charge +2 the atoms ended in different forms in HSE06 and r²SCAN, so part of their difference is one of structure.", "At a level outside the gap of Si, one of the two charges would in time give its carrier to those bands. It stays at the defect here, since this thin cell's gap is wider or its own atoms hold it."], "conventions": "Edges, levels and orbitals count from each functional's own valence edge of Si, where that layer comes nearest to the defect. A formation energy has the Fermi level there, and exchanges atoms with Si. A solid element has its r²SCAN structure, a dense k-mesh, and no spin unless it's Cr, Mn, Fe, Co or Ni. Atoms keep their numbers in the clean stack. The near atoms' places count from the defect's centre, with z across the layers. Each is at its periodic image nearest that, so a bond may cross the cell's edge. An IAO charge is an atom's charge in our DFT code's intrinsic atomic orbitals. A distortion includes any shift of whole layers against each other, which so small a cell can exaggerate.", "the_site_in_the_clean_stack_in_HSE06": {"atoms": [{"atom": "Si82", "bonds_angstrom": ["Si 2.323", "Si 2.324", "Si 2.325", "Si 2.349"], "bond_angles_degrees": [105.9, 107.4, 108.5, 109.3, 109.9, 115.6], "iao_charge": -0.01}], "distances_between_its_neighbours_angstrom": [3.71, 3.77, 3.77, 3.79, 3.82, 3.96]}, "band_edges_eV": {"HSE06": {"Si": {"valence": 0.0, "conduction": 1.13}, "amorphous Si₂N₂O": {"valence": -1.49, "conduction": 3.52}}, "HISS": {"Si": {"valence": 0.0, "conduction": 1.41}, "amorphous Si₂N₂O": {"valence": -1.78, "conduction": 4.1}}, "TASK": {"Si": {"valence": 0.0, "conduction": 1.0}, "amorphous Si₂N₂O": {"valence": -1.38, "conduction": 3.92}}, "r²SCAN": {"Si": {"valence": 0.0, "conduction": 0.76}, "amorphous Si₂N₂O": {"valence": -1.12, "conduction": 2.95}}, "G₀W₀ from HSE06, in the bulk crystal, on HSE06's scale, with no like correction to the defect's levels": {"known_error": "G₀W₀'s edges aren't shown to be better than the hybrids'. It has no vertex terms or vibrations, its gap of Si is 1.41 eV, or 26% over the 1.12 measured at room temperature, and a start from r²SCAN made seven crystals' gaps 6 to 15% narrower.", "Si": {"valence": -0.55, "conduction": 0.86}}}, "lowest held charges as the Fermi level rises through the gap of Si": {"HSE06": ["0", "−1"], "HISS": ["+1", "0", "−1"], "TASK": ["0", "−1", "−2"], "r²SCAN": ["0", "−1"]}, "charge_transition_levels": [{"charges": "+2/+1", "eV": {"HSE06": -0.15, "HISS": -0.06, "TASK": -0.48}, "against Si": {"under the valence edge": ["HSE06", "HISS", "TASK", "r²SCAN"]}, "in_HSE06": {"both_charges_can_be_the_lowest": false, "mass_weighted_distortion_angstrom_root_u": 12.2, "note": "The two charges differ in their bonds, so the distortion and any relaxation energy include that rebonding, which may have a barrier.", "from the edges of Si, eV": {"over_valence": -0.15, "under_conduction": 1.28}, "from the edges of amorphous Si₂N₂O, eV": {"over_valence": 1.33, "under_conduction": 3.68}, "at the fixed atoms of charge +2": {"vertical_level_eV": 0.07, "relaxation_energy_eV": 0.22}, "at the fixed atoms of charge +1": {"relaxation_energy_eV": 0.22}, "eV in a cell of twice the area": -0.29}}, {"charges": "+2/0", "eV": {"HSE06": -0.19, "HISS": 0.0, "TASK": -0.49, "r²SCAN": -0.34}, "against Si": {"under the valence edge": ["HSE06", "TASK", "r²SCAN"], "in the gap": ["HISS"]}, "in_HSE06": {"both_charges_can_be_the_lowest": true, "mass_weighted_distortion_angstrom_root_u": 10.7, "note": "The two charges differ in their bonds, so the distortion and any relaxation energy include that rebonding, which may have a barrier.", "from the edges of Si, eV": {"over_valence": -0.19, "under_conduction": 1.31}, "from the edges of amorphous Si₂N₂O, eV": {"over_valence": 1.3, "under_conduction": 3.71}, "eV in a cell of twice the area": -0.22}}, {"charges": "+1/0", "eV": {"HSE06": -0.22, "HISS": 0.05, "TASK": -0.51, "r²SCAN": -0.32}, "against Si": {"under the valence edge": ["HSE06", "TASK", "r²SCAN"], "in the gap": ["HISS"]}, "in_HSE06": {"both_charges_can_be_the_lowest": false, "from the edges of Si, eV": {"over_valence": -0.22, "under_conduction": 1.35}, "from the edges of amorphous Si₂N₂O, eV": {"over_valence": 1.26, "under_conduction": 3.75}, "at the fixed atoms of charge +1": {"vertical_level_eV": 0.31, "relaxation_energy_eV": 0.53}, "eV in a cell of twice the area": -0.14}}, {"charges": "0/−1", "eV": {"HSE06": 0.97, "HISS": 1.18, "TASK": 0.85, "r²SCAN": 0.7}, "against Si": {"in the gap": ["HSE06", "HISS", "TASK", "r²SCAN"]}, "in_HSE06": {"both_charges_can_be_the_lowest": true, "mass_weighted_distortion_angstrom_root_u": 3.2, "from the edges of Si, eV": {"over_valence": 0.97, "under_conduction": 0.15}, "from the edges of amorphous Si₂N₂O, eV": {"over_valence": 2.46, "under_conduction": 2.55}, "at the fixed atoms of charge 0": {"vertical_level_eV": 1.24, "relaxation_energy_eV": 0.27}, "at the fixed atoms of charge −1": {"vertical_level_eV": 0.7, "relaxation_energy_eV": 0.27}, "eV in a cell of twice the area": 0.94}}, {"charges": "−1/−2", "eV": {"HSE06": 1.14, "HISS": 1.46, "TASK": 0.97, "r²SCAN": 0.91}, "against Si": {"over the conduction edge": ["HSE06", "HISS", "r²SCAN"], "in the gap": ["TASK"]}, "in_HSE06": {"both_charges_can_be_the_lowest": true, "from the edges of Si, eV": {"over_valence": 1.14, "under_conduction": -0.02}, "from the edges of amorphous Si₂N₂O, eV": {"over_valence": 2.63, "under_conduction": 2.38}, "at the fixed atoms of charge −1": {"vertical_level_eV": 1.49, "relaxation_energy_eV": 0.34}, "at the fixed atoms of charge −2": {"vertical_level_eV": 0.81, "relaxation_energy_eV": 0.33}, "eV in a cell of twice the area": 1.12}}], "U = E(q+1) + E(q−1) − 2E(q), in eV, by q": {"+1": {"HSE06": -0.07, "HISS": 0.1, "TASK": -0.03, "r²SCAN": 0.04}, "0": {"HSE06": 1.2, "HISS": 1.14, "TASK": 1.36, "r²SCAN": 1.02}, "−1": {"HSE06": 0.17, "HISS": 0.28, "TASK": 0.12, "r²SCAN": 0.21}}, "charge_states": [{"charge": "+2", "formation_energy_eV": {"HSE06": 3.61, "HISS": 3.79, "r²SCAN": 3.82}, "in_HSE06": {"net_spin_moment_mu_B": 0, "atoms": [{"atom": "Si91", "bonds_angstrom": {"Si101": 2.253, "Si103": 2.326, "Si88": 2.332, "Si116": 2.47}, "bond_angles_degrees": [65.6, 96.9, 105.6, 114.0, 121.0, 124.9], "iao_charge": -0.02, "iao_charge_in_the_clean_stack": -0.01}, {"atom": "Si76", "bonds_angstrom": {"Si67": 2.331, "Si68": 2.332, "Si85": 2.354}, "bond_angles_degrees": [114.3, 117.1, 119.2], "iao_charge": 0.19, "iao_charge_in_the_clean_stack": 0.0}, {"atom": "Si94", "bonds_angstrom": {"Si84": 2.346, "Si102": 2.377, "Si104": 2.491}, "bond_angles_degrees": [91.8, 100.8, 104.8], "iao_charge": -0.06, "iao_charge_in_the_clean_stack": -0.01}, {"atom": "Si74", "bonds_angstrom": {"Si66": 2.36, "Si83": 2.38, "Si65": 2.46}, "bond_angles_degrees": [100.3, 101.4, 108.1], "iao_charge": 0.0, "iao_charge_in_the_clean_stack": 0.0}], "distances_across_the_defect_angstrom": {"Si94–Si74": 2.83, "Si76–Si94": 3.75, "Si76–Si74": 4.01, "Si91–Si94": 4.31, "Si91–Si74": 4.45, "Si91–Si76": 4.84}, "new_bonds_angstrom": {"Si91–Si116": 2.47}, "largest_move_of_a_host_atom_angstrom": {"within 5 Å": 1.02, "beyond": 0.48}, "localised_orbitals": [{"eV": 0.12, "spin": "both", "filling": 0.0, "share_on_the_near_atoms": 0.66, "largest_shares": {"Si76": 0.36}}, {"eV": 0.71, "spin": "both", "filling": 0.0, "share_on_the_near_atoms": 0.6, "largest_shares": {"Si74": 0.16, "Si94": 0.16, "Si104": 0.06, "Si65": 0.05}}], "included_correction_for_periodic_images_eV": 0.23, "near_atoms_angstrom": {"Si94": [1.53, -0.26, 1.04], "Si74": [0.23, -1.78, -0.96], "Si76": [0.02, 2.2, -1.34], "Si91": [-2.68, -0.1, 1.95], "Si65": [-1.74, -1.9, -2.42], "Si104": [1.72, 1.54, 2.74], "Si84": [3.61, -0.08, -0.03], "Si67": [-1.95, 1.86, -2.54], "Si66": [1.96, -1.96, -2.56], "Si68": [1.97, 1.91, -2.59], "Si102": [1.84, -1.95, 2.68], "Si85": [-0.02, 3.84, 0.35], "Si83": [0.08, -3.85, 0.2], "Si101": [-1.83, -2.0, 2.8], "Si88": [-4.02, -0.13, 0.04], "Si103": [-2.07, 1.82, 3.12], "Si58": [1.94, -0.05, -3.93], "Si116": [-4.05, -1.12, 3.74]}}, "change of HSE06's formation energy in a cell of twice the area, eV": 0.15, "higher_forms_without_the_electronic_search": {"r²SCAN": [{"eV_higher": 0.07, "net_spin_moment_mu_B": 0, "new_bonds_angstrom": {"Si91–Si116": 2.51}}, {"eV_higher": 0.26, "net_spin_moment_mu_B": 0, "new_bonds_angstrom": {"Si76–Si91": 2.49, "Si88–Si101": 2.43, "Si91–Si94": 2.41}, "broken_bonds_angstrom": {"Si88–Si91": 3.47, "Si101–Si110": 3.91}}]}}, {"charge": "+1", "formation_energy_eV": {"HSE06": 3.45, "HISS": 3.74, "r²SCAN": 3.45}, "in_HSE06": {"net_spin_moment_mu_B": 1, "atoms": [{"atom": "Si91", "bonds_angstrom": {"Si88": 2.392, "Si103": 2.398, "Si101": 2.407}, "bond_angles_degrees": [90.0, 95.5, 108.6], "iao_charge": -0.03, "iao_charge_in_the_clean_stack": -0.01}, {"atom": "Si76", "bonds_angstrom": {"Si85": 2.39, "Si67": 2.397, "Si68": 2.517}, "bond_angles_degrees": [97.9, 102.8, 110.6], "iao_charge": -0.01, "iao_charge_in_the_clean_stack": 0.0}, {"atom": "Si94", "bonds_angstrom": {"Si104": 2.315, "Si102": 2.316, "Si84": 2.326}, "bond_angles_degrees": [108.5, 114.9, 120.4], "iao_charge": 0.14, "iao_charge_in_the_clean_stack": -0.01}, {"atom": "Si74", "bonds_angstrom": {"Si66": 2.319, "Si83": 2.33, "Si65": 2.357}, "bond_angles_degrees": [109.4, 111.0, 113.0], "iao_charge": -0.03, "iao_charge_in_the_clean_stack": 0.0}], "distances_across_the_defect_angstrom": {"Si91–Si76": 2.72, "Si91–Si74": 3.76, "Si76–Si94": 3.79, "Si91–Si94": 3.82, "Si76–Si74": 3.84, "Si94–Si74": 4.03}, "largest_move_of_a_host_atom_angstrom": {"within 5 Å": 0.55, "beyond": 0.22}, "hirshfeld_spins": {"Si74": 0.42}, "hyperfine_couplings_MHz": [{"atom": "Si74", "isotope": "Si-29", "isotropic": -199.7, "principal_values": [-306.0, -147.0, -146.3]}, {"atom": "Si91", "isotope": "Si-29", "isotropic": -59.0, "principal_values": [-65.0, -57.3, -54.8]}, {"atom": "Si73", "isotope": "Si-29", "isotropic": -32.8, "principal_values": [-40.0, -29.5, -28.9]}, {"atom": "Si76", "isotope": "Si-29", "isotropic": -36.4, "principal_values": [-39.0, -35.7, -34.5]}], "localised_orbitals": [{"eV": -0.36, "spin": "up", "filling": 1.0, "share_on_the_near_atoms": 0.43, "largest_shares": {"Si74": 0.17, "Si94": 0.04, "Si66": 0.03, "Si59": 0.03}}, {"eV": 0.33, "spin": "down", "filling": 0.0, "share_on_the_near_atoms": 0.65, "largest_shares": {"Si94": 0.25, "Si74": 0.09, "Si91": 0.04}}, {"eV": 0.44, "spin": "up", "filling": 0.0, "share_on_the_near_atoms": 0.62, "largest_shares": {"Si94": 0.31, "Si74": 0.07, "Si113": 0.05, "Si104": 0.05}}, {"eV": 0.89, "spin": "down", "filling": 0.0, "share_on_the_near_atoms": 0.66, "largest_shares": {"Si74": 0.3, "Si94": 0.09}}], "included_correction_for_periodic_images_eV": 0.06, "near_atoms_angstrom": {"Si76": [-0.26, 1.71, -0.82], "Si91": [-1.65, 0.33, 1.06], "Si74": [0.06, -2.09, -1.25], "Si94": [2.12, -0.05, 1.54], "Si68": [1.73, 1.77, -2.35], "Si101": [-1.8, -1.57, 2.53], "Si67": [-1.97, 1.85, -2.5], "Si88": [-3.74, -0.06, -0.03], "Si65": [-1.88, -2.02, -2.59], "Si85": [-0.08, 3.78, 0.36], "Si66": [1.94, -2.03, -2.6], "Si84": [3.87, -0.07, 0.01], "Si104": [1.82, 1.76, 2.96], "Si102": [1.89, -2.0, 2.78], "Si83": [0.02, -3.93, 0.18], "Si103": [-2.01, 1.8, 2.92], "Si58": [1.88, -0.06, -3.88]}}, "change of HSE06's formation energy in a cell of twice the area, eV": 0.01, "higher_forms_without_the_electronic_search": {"HSE06": [{"eV_higher": 0.05, "net_spin_moment_mu_B": 1, "new_bonds_angstrom": {"Si91–Si116": 2.49}}]}}, {"charge": "0", "formation_energy_eV": {"HSE06": 3.23, "HISS": 3.79, "r²SCAN": 3.13}, "in_HSE06": {"net_spin_moment_mu_B": 0, "atoms": [{"atom": "Si91", "bonds_angstrom": {"Si88": 2.375, "Si103": 2.38, "Si101": 2.425}, "bond_angles_degrees": [89.8, 96.0, 109.7], "iao_charge": -0.02, "iao_charge_in_the_clean_stack": -0.01}, {"atom": "Si76", "bonds_angstrom": {"Si67": 2.37, "Si85": 2.377, "Si68": 2.536}, "bond_angles_degrees": [98.0, 102.2, 111.7], "iao_charge": 0.0, "iao_charge_in_the_clean_stack": 0.0}, {"atom": "Si94", "bonds_angstrom": {"Si102": 2.349, "Si84": 2.364, "Si104": 2.505}, "bond_angles_degrees": [93.1, 101.0, 107.4], "iao_charge": -0.02, "iao_charge_in_the_clean_stack": -0.01}, {"atom": "Si74", "bonds_angstrom": {"Si66": 2.345, "Si83": 2.356, "Si65": 2.511}, "bond_angles_degrees": [98.5, 99.9, 109.2], "iao_charge": -0.01, "iao_charge_in_the_clean_stack": 0.0}], "distances_across_the_defect_angstrom": {"Si91–Si76": 2.71, "Si94–Si74": 2.79, "Si91–Si94": 3.49, "Si76–Si94": 3.5, "Si91–Si74": 3.6, "Si76–Si74": 3.66}, "largest_move_of_a_host_atom_angstrom": {"within 5 Å": 0.58, "beyond": 0.23}, "localised_orbitals": [{"eV": 1.21, "spin": "both", "filling": 0.0, "share_on_the_near_atoms": 0.63, "largest_shares": {"Si74": 0.16, "Si94": 0.15, "Si65": 0.06, "Si104": 0.06}}, {"eV": 1.38, "spin": "both", "filling": 0.0, "share_on_the_near_atoms": 0.57, "largest_shares": {"Si76": 0.15, "Si91": 0.12, "Si68": 0.08, "Si61": 0.05}}], "included_correction_for_periodic_images_eV": 0.0, "near_atoms_angstrom": {"Si76": [-0.34, 1.77, -0.82], "Si94": [1.67, -0.38, 1.07], "Si74": [0.33, -1.83, -0.9], "Si91": [-1.73, 0.39, 1.05], "Si68": [1.7, 1.78, -2.33], "Si101": [-1.8, -1.54, 2.52], "Si65": [-1.69, -1.89, -2.39], "Si104": [1.73, 1.5, 2.72], "Si67": [-2.0, 1.92, -2.51], "Si84": [3.78, -0.14, 0.03], "Si66": [1.98, -2.03, -2.55], "Si88": [-3.82, -0.02, 0.0], "Si85": [-0.1, 3.82, 0.35], "Si102": [1.89, -2.02, 2.74], "Si83": [0.08, -3.89, 0.2], "Si103": [-2.05, 1.82, 2.94], "Si58": [1.89, -0.06, -3.84]}}, "change of HSE06's formation energy in a cell of twice the area, eV": 0.09}, {"charge": "−1", "formation_energy_eV": {"HSE06": 4.21, "HISS": 4.97, "r²SCAN": 3.83}, "in_HSE06": {"net_spin_moment_mu_B": 1, "atoms": [{"atom": "Si91", "bonds_angstrom": {"Si88": 2.38, "Si103": 2.401, "Si101": 2.417, "Si76": 2.626}, "bond_angles_degrees": [89.1, 95.3, 104.4, 108.1, 108.6, 147.5], "iao_charge": 0.01, "iao_charge_in_the_clean_stack": -0.01}, {"atom": "Si76", "bonds_angstrom": {"Si85": 2.393, "Si67": 2.393, "Si68": 2.532, "Si91": 2.626}, "bond_angles_degrees": [96.8, 99.5, 99.6, 101.1, 110.0, 147.4], "iao_charge": 0.04, "iao_charge_in_the_clean_stack": 0.0}, {"atom": "Si94", "bonds_angstrom": {"Si84": 2.354, "Si102": 2.354, "Si104": 2.423}, "bond_angles_degrees": [95.0, 103.9, 104.3], "iao_charge": -0.14, "iao_charge_in_the_clean_stack": -0.01}, {"atom": "Si74", "bonds_angstrom": {"Si66": 2.342, "Si83": 2.355, "Si65": 2.415}, "bond_angles_degrees": [101.1, 102.3, 105.4], "iao_charge": -0.16, "iao_charge_in_the_clean_stack": 0.0}], "distances_across_the_defect_angstrom": {"Si91–Si76": 2.63, "Si94–Si74": 3.16, "Si76–Si94": 3.35, "Si91–Si94": 3.41, "Si91–Si74": 3.5, "Si76–Si74": 3.55}, "new_bonds_angstrom": {"Si76–Si91": 2.63}, "largest_move_of_a_host_atom_angstrom": {"within 5 Å": 0.62, "beyond": 0.26}, "hirshfeld_spins": {"Si94": 0.22, "Si74": 0.21, "Si104": 0.06, "Si65": 0.06}, "hyperfine_couplings_MHz": [{"atom": "Si94", "isotope": "Si-29", "isotropic": -410.2, "principal_values": [-458.1, -388.5, -384.0]}, {"atom": "Si74", "isotope": "Si-29", "isotropic": -376.4, "principal_values": [-420.9, -356.4, -352.1]}, {"atom": "Si65", "isotope": "Si-29", "isotropic": -59.9, "principal_values": [-72.2, -55.0, -52.6]}, {"atom": "Si104", "isotope": "Si-29", "isotropic": -51.9, "principal_values": [-66.6, -45.5, -43.8]}], "localised_orbitals": [{"eV": 0.03, "spin": "up", "filling": 1.0, "share_on_the_near_atoms": 0.53, "largest_shares": {"Si74": 0.1, "Si94": 0.06, "Si91": 0.06, "Si76": 0.04}}, {"eV": 0.2, "spin": "down", "filling": 1.0, "share_on_the_near_atoms": 0.64, "largest_shares": {"Si74": 0.14, "Si94": 0.1, "Si91": 0.06, "Si76": 0.05}}, {"eV": 0.74, "spin": "up", "filling": 1.0, "share_on_the_near_atoms": 0.67, "largest_shares": {"Si94": 0.19, "Si74": 0.18, "Si104": 0.06, "Si65": 0.06}}, {"eV": 1.48, "spin": "down", "filling": 0.0, "share_on_the_near_atoms": 0.64, "largest_shares": {"Si74": 0.16, "Si94": 0.16, "Si104": 0.05, "Si65": 0.05}}, {"eV": 1.69, "spin": "up", "filling": 0.0, "share_on_the_near_atoms": 0.48, "largest_shares": {"Si76": 0.14, "Si91": 0.09, "Si68": 0.08, "Si61": 0.05}}, {"eV": 1.73, "spin": "down", "filling": 0.0, "share_on_the_near_atoms": 0.48, "largest_shares": {"Si76": 0.13, "Si91": 0.08, "Si68": 0.08, "Si61": 0.05}}], "included_correction_for_periodic_images_eV": 0.07, "near_atoms_angstrom": {"Si76": [-0.31, 1.69, -0.78], "Si91": [-1.68, 0.36, 1.03], "Si94": [1.69, -0.17, 1.17], "Si74": [0.13, -1.83, -1.02], "Si68": [1.7, 1.75, -2.32], "Si101": [-1.78, -1.55, 2.51], "Si65": [-1.78, -2.0, -2.49], "Si67": [-1.98, 1.86, -2.49], "Si104": [1.83, 1.59, 2.83], "Si84": [3.77, -0.11, 0.08], "Si66": [1.89, -2.05, -2.55], "Si88": [-3.78, -0.04, 0.0], "Si85": [-0.08, 3.79, 0.36], "Si102": [1.9, -1.93, 2.72], "Si83": [0.05, -3.87, 0.14], "Si103": [-2.01, 1.8, 2.92], "Si58": [1.88, -0.09, -3.84]}}, "change of HSE06's formation energy in a cell of twice the area, eV": 0.06, "higher_forms_without_the_electronic_search": {"r²SCAN": [{"eV_higher": 0.39, "net_spin_moment_mu_B": 1, "new_bonds_angstrom": {"Si74–Si94": 2.57, "Si76–Si94": 2.49, "Si91–Si94": 2.4}, "broken_bonds_angstrom": {"Si84–Si94": 3.36, "Si94–Si102": 2.81, "Si94–Si104": 2.66}}]}}, {"charge": "−2", "formation_energy_eV": {"HSE06": 5.35, "HISS": 6.43, "r²SCAN": 4.74}, "in_HSE06": {"net_spin_moment_mu_B": 0, "atoms": [{"atom": "Si91", "bonds_angstrom": {"Si88": 2.361, "Si101": 2.376, "Si103": 2.394, "Si76": 2.556}, "bond_angles_degrees": [90.3, 96.4, 107.9, 110.3, 112.0, 137.0], "iao_charge": -0.05, "iao_charge_in_the_clean_stack": -0.01}, {"atom": "Si76", "bonds_angstrom": {"Si85": 2.466, "Si91": 2.556, "Si67": 2.574, "Si68": 2.595}, "bond_angles_degrees": [87.2, 92.7, 96.0, 96.7, 99.7, 164.2], "iao_charge": 0.1, "iao_charge_in_the_clean_stack": 0.0}, {"atom": "Si94", "bonds_angstrom": {"Si84": 2.361, "Si104": 2.378, "Si102": 2.437}, "bond_angles_degrees": [93.8, 98.5, 108.8], "iao_charge": -0.08, "iao_charge_in_the_clean_stack": -0.01}, {"atom": "Si74", "bonds_angstrom": {"Si66": 2.352, "Si65": 2.362, "Si83": 2.37}, "bond_angles_degrees": [102.0, 102.1, 102.5], "iao_charge": -0.28, "iao_charge_in_the_clean_stack": 0.0}], "distances_across_the_defect_angstrom": {"Si91–Si76": 2.56, "Si76–Si94": 2.64, "Si76–Si74": 3.23, "Si94–Si74": 3.42, "Si91–Si94": 3.42, "Si91–Si74": 3.51}, "new_bonds_angstrom": {"Si76–Si91": 2.56}, "largest_move_of_a_host_atom_angstrom": {"within 5 Å": 0.96, "beyond": 0.26}, "localised_orbitals": [{"eV": 0.66, "spin": "both", "filling": 1.0, "share_on_the_near_atoms": 0.66, "largest_shares": {"Si74": 0.17, "Si91": 0.08, "Si68": 0.06, "Si76": 0.06}}, {"eV": 0.86, "spin": "both", "filling": 1.0, "share_on_the_near_atoms": 0.65, "largest_shares": {"Si74": 0.14, "Si94": 0.11, "Si67": 0.06, "Si76": 0.06}}, {"eV": 1.98, "spin": "both", "filling": 0.0, "share_on_the_near_atoms": 0.44, "largest_shares": {"Si76": 0.11, "Si68": 0.07, "Si94": 0.05, "Si67": 0.04}}], "included_correction_for_periodic_images_eV": 0.27, "near_atoms_angstrom": {"Si76": [-0.04, 1.35, -0.5], "Si94": [1.67, 0.17, 1.13], "Si91": [-1.75, 0.3, 1.08], "Si74": [0.01, -1.82, -1.1], "Si68": [1.77, 1.74, -2.32], "Si67": [-1.79, 1.73, -2.35], "Si101": [-1.85, -1.58, 2.53], "Si102": [1.8, -1.77, 2.6], "Si85": [-0.03, 3.66], "Si84": [3.76, -0.06, 0.06], "Si66": [1.84, -2.07, -2.56], "Si65": [-1.82, -2.09, -2.56], "Si88": [-3.82, -0.08, 0.01], "Si104": [1.89, 1.73, 2.91], "Si83": [0.02, -3.88, 0.08], "Si103": [-2.03, 1.78, 2.94], "Si58": [1.91, -0.1, -3.85]}}, "change of HSE06's formation energy in a cell of twice the area, eV": 0.03, "higher_forms_without_the_electronic_search": {"r²SCAN": [{"eV_higher": 0.27, "net_spin_moment_mu_B": 0, "new_bonds_angstrom": {"Si76–Si94": 2.58}}]}}], "charges_tried_and_not_held": {"HSE06": {"−3": "an electron lay in the stack's own empty states, wholly or in part"}, "r²SCAN": {"+4": "a hole lay in the stack's own filled states, wholly or in part", "+3": "a hole lay in the stack's own filled states, wholly or in part", "−3": "an electron lay in the stack's own empty states, wholly or in part", "−4": "an electron lay in the stack's own empty states, wholly or in part"}}, "agreement_of_the_functionals": {"formation_energies_of_one_sign": "5 of 5"}, "run_times": ["r²SCAN relaxation in our DFT code, 66 runs (243 to 244 atoms): 43 to 1,364 s each on 16 vCPUs (AMD EPYC, AMD EPYC 9755, Intel Xeon, Intel Xeon 6975P-C).", "search of the defect's forms with the learned potential PET-MAD, 2 runs (243 atoms): 469 to 639 s each on 16 vCPUs (AMD EPYC).", "r²SCAN single point with a search for lower states in our DFT code, 6 runs (243 to 244 atoms): 87 to 788 s each on 16 vCPUs (AMD EPYC, Intel Xeon).", "r²SCAN rough single points on the proposed forms in our DFT code, 4 runs (243 atoms): 33 to 162 s each on 16 vCPUs (AMD EPYC, Intel Xeon).", "relaxations with a learned potential, and not DFT, 10 runs (243 atoms): 5 to 14 s each on one shared H100.", "HSE06 relaxation in our DFT code, 9 runs (243 to 244 atoms): 251 to 1,436 s each on 16 vCPUs (AMD EPYC, AMD EPYC 9755, Intel Xeon, Intel Xeon 6975P-C).", "HSE06 single point with a search for lower states in our DFT code, 13 runs (243 to 244 atoms): 364 to 1,025 s each on 32 vCPUs (AMD EPYC, Intel Xeon).", "HISS single point with a search for lower states in our DFT code, 6 runs (243 to 244 atoms): 365 to 1,059 s each on 32 vCPUs (AMD EPYC, Intel Xeon).", "TASK single point with a search for lower states in our DFT code, 6 runs (243 to 244 atoms): 93 to 414 s each on 16 vCPUs (AMD EPYC, Intel Xeon).", "HSE06 relaxation in our DFT code (488 atoms): 35 s on one H200.", "HSE06 relaxation in our DFT code, 3 runs (487 atoms): 655 to 894 s each on 32 vCPUs (AMD EPYC).", "HSE06 relaxation in our DFT code, 2 runs (487 atoms): 68 to 79 s each on one H100."]}